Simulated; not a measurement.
{"what": "The passage of one Ni atom through monolayer 1H-WSe₂ with O in place of one Se of the upper face.", "series": ["Metals through monolayer 1H-WSe₂ with O in place of one Se of the upper face (the metal changes)", "Ni through openings in monolayer 1H-WSe₂ (the opening changes)", "Ni through sheets with O in place of one chalcogen of the upper face (the sheet changes)"], "method": "Plane-wave PAW DFT in our DFT code, with a smooth cutoff about 540 eV, Gaussian smearing of 0.01 eV, a dipole correction and a search for lower electronic states at each minimum and top. Structures, and every value that names no other method, are from r²SCAN+rVV10 on Γ alone, at its own lattice constant. The values of HSE06+rVV10, rev-vdW-DF2, RPBE are single points at those structures, and not their own minima or saddles. HSE06's rVV10 has our DFT code's own fitted damping. RPBE has no dispersion. Each value under energies includes the change that r²SCAN+rVV10 gave on a Γ-centred 3×3 k-mesh. The periodic cell is neutral, with one guest, and the sheet free-standing, with no substrate, metal film or field. Energies are static, with no zero-point or thermal terms, and with collinear spin and no spin–orbit coupling.", "search": "The learned potential PET-MAD-S 1.6 proposed the structures: it dropped the atom on up to ten spots of each face (or of one, where they're alike) and put it at 16 random places in the sheet, all within 2.5 Å of the defect's middle, and relaxed 14 ways through, of which 3 had their minima relaxed in DFT. The minima and tops given here were then relaxed in r²SCAN+rVV10, with every atom free and the cell fixed, the tops by a climbing elastic band. The atom was also dropped into the widest channel in r²SCAN+rVV10 itself. The path is the lowest over all those hops, which may be joined through copies by symmetry. Hops that looked far lower than the highest weren't climbed. No path was tried on which the atom stays behind in place of one of the sheet's, so a lower route may exist.", "lab_check": "The barriers are unchecked, as we found no measured one for a metal's passage through a known opening. Against related measurements, mostly on supported sheets or bulk crystals, r²SCAN+rVV10 missed two of our marks. Taking a top under the free atom's energy plus 0.3 eV as passable, it gave 4 of 5 reported outcomes (3 of them inferred with DFT's help), but not the only one that was blocked, Au at bilayer silica. For K on graphene it gave a binding 46% (0.46 eV) stronger, and a height just over 7% lower, than those on graphite, against marks of 25% and 7%. It met our marks on 6 bond lengths in graphene's holes (1.2% off on average; 4 are EXAFS fits of N-doped carbon powders) and on adatoms' sites and magnetism (5 of 6 right, but not Co's site).", "known_errors": "The search can miss a lower path or minimum. A second one, with other random starts and twice the effort, moved 5 of 58 random cases' barriers by over 0.1 eV: one down by 0.4 eV (53%), and four up by 8 to 14%. Another learned potential led DFT to a barrier over 0.1 eV lower in 2 of 27 (by 4 to 5%), and to such a deeper minimum in 1 of 28 (by 7% of its binding). Cells about twice as large moved 10 barriers by 0.05 eV on average (1.5% of their mean, but 45% of the smallest), and their binding energies by up to 7%, though the cases that depend most on the k-mesh weren't among them. In 4 cases VASP, on the same structures, differed by up to 0.02 eV in the barrier (at most 8%) and up to 0.13 eV in the binding energy (29% of that one).", "definitions": "A minimum counts if the guest has pulled none of the sheet's atoms from its place and lies within 3.3 Å of the defect's axis, or else only where no other was found. A landing is the lowest such one that an atom dropped from that side relaxed into, which can lie within the sheet, or at which the proposed paths stopped at over 2.2 Å from the middle on that side, if the way from there has the same top. A barrier is the path's top over that landing, so it leaves out the energy to get away again afterwards. The binding energy is the free atom's and the empty sheet's, less that of the deepest minimum that counts, which needn't lie on the path. A height is over the sheet's middle plane, as that lies about the atom. The solid metal is fcc Ni.", "empty_sheet": {"cell": "W27Se53O1", "unstrained_lattice_constant_A": 3.299, "faces_are_alike": false, "widest_straight_channel_radius_to_the_nuclei_A": 1.84, "cell_moment_muB": {"r²SCAN+rVV10": 0.0, "HSE06+rVV10": 0.0, "rev-vdW-DF2": 0.0, "RPBE": 0.0}, "highest_filled_and_lowest_empty_level_from_the_upper_vacuum_eV": {"r²SCAN+rVV10": [-5.39, -3.72], "HSE06+rVV10": [-5.61, -3.57]}, "about": "This is the lowest form that was found from starts near the plain cut. One whose atoms have hopped to other sites could be lower.", "largest_move_as_the_opening_relaxed_A": 0.24}, "free_atom_moment_muB": {"r²SCAN+rVV10": 2.0, "HSE06+rVV10": 2.0, "rev-vdW-DF2": 2.0, "RPBE": 2.0}, "energies": {"barrier_from_above_eV": {"r²SCAN+rVV10": 1.96, "HSE06+rVV10": 2.03, "rev-vdW-DF2": 2.02, "RPBE": 2.23}, "barrier_from_below_eV": {"r²SCAN+rVV10": 2.32, "HSE06+rVV10": 2.41, "rev-vdW-DF2": 2.36, "RPBE": 2.64}, "binding_energy_eV": {"r²SCAN+rVV10": 2.59, "HSE06+rVV10": 1.77, "rev-vdW-DF2": 2.77, "RPBE": 2.02}, "top_over_the_free_atom_eV": {"r²SCAN+rVV10": -0.27, "HSE06+rVV10": 0.65, "rev-vdW-DF2": -0.42, "RPBE": 0.62}, "deepest_minimum_over_the_solid_metal_eV": {"r²SCAN+rVV10": 2.25}, "top_over_the_solid_metal_eV": {"r²SCAN+rVV10": 4.58}, "deepest_minimum_over_an_adatom_on_the_perfect_sheet_eV": {"r²SCAN+rVV10": 0.0, "HSE06+rVV10": 0.01, "rev-vdW-DF2": 0.0, "RPBE": -0.01}, "top_over_an_adatom_on_the_perfect_sheet_eV": {"r²SCAN+rVV10": 2.33, "HSE06+rVV10": 2.43, "rev-vdW-DF2": 2.36, "RPBE": 2.63}}, "agreement": {"barrier_from_above": "The 4 functionals span 0.27 eV (14% of r²SCAN+rVV10's value), and agree on the sign.", "binding_energy": "The 4 functionals span 1.00 eV (39% of r²SCAN+rVV10's value), and agree on the sign.", "top_over_the_free_atom": "The 4 functionals span 1.07 eV (396% of r²SCAN+rVV10's value), and differ in sign."}, "rates": {"about": "log₁₀ of the passages a second of an atom at the upper landing, by Arrhenius's law with an assumed, and not calculated, attempt frequency of 10¹³ per second. It leaves out getting away on the far side, and the atom's leaving by easier ways.", "at_100_C": {"r²SCAN+rVV10": -13.5, "HSE06+rVV10": -14.4, "rev-vdW-DF2": -14.3, "RPBE": -17.1, "spread_in_decades": 3.6}, "at_400_C": {"r²SCAN+rVV10": -1.7, "HSE06+rVV10": -2.2, "rev-vdW-DF2": -2.1, "RPBE": -3.7, "spread_in_decades": 2.0}}, "landing_from_above": {"height_A": 2.37, "nearest_neighbours_A": {"O": [2.02], "Se": [2.23, 2.23], "W": [2.4]}, "guest_hirshfeld_moment_muB": 0.0, "guest_bader_charge_e": 0.34, "largest_move_of_a_sheet_atom_A": 0.15, "cell_moment_muB": {"r²SCAN+rVV10": 0.0, "HSE06+rVV10": 0.0, "rev-vdW-DF2": 0.0, "RPBE": 0.0}, "highest_filled_and_lowest_empty_level_from_the_upper_vacuum_eV": {"r²SCAN+rVV10": [-4.89, -3.6], "HSE06+rVV10": [-5.34, -3.47]}}, "landing_from_below": {"height_A": -2.58, "nearest_neighbours_A": {"Se": [2.21, 2.21, 2.21], "W": [2.56]}, "guest_hirshfeld_moment_muB": 0.0, "guest_bader_charge_e": 0.22, "largest_move_of_a_sheet_atom_A": 0.16, "cell_moment_muB": {"r²SCAN+rVV10": 0.0, "HSE06+rVV10": 0.0, "rev-vdW-DF2": 0.0, "RPBE": 0.0}, "highest_filled_and_lowest_empty_level_from_the_upper_vacuum_eV": {"r²SCAN+rVV10": [-5.25, -3.71], "HSE06+rVV10": [-5.59, -3.57]}}, "top_of_the_path": {"height_A": -0.0, "nearest_neighbours_A": {"W": [2.23, 2.23, 2.23], "Se": [2.48, 2.48, 2.5, 2.5, 2.64]}, "guest_hirshfeld_moment_muB": 0.0, "guest_bader_charge_e": 0.04, "largest_move_of_a_sheet_atom_A": 0.37, "cell_moment_muB": {"r²SCAN+rVV10": 0.0, "HSE06+rVV10": 0.0, "rev-vdW-DF2": 0.0, "RPBE": 0.0}, "highest_filled_and_lowest_empty_level_from_the_upper_vacuum_eV": {"r²SCAN+rVV10": [-4.78, -4.04], "HSE06+rVV10": [-5.06, -3.88]}, "energy_of_bending_the_sheet_alone_eV": 2.86}, "lower_minimum_away_from_the_opening": {"under_the_deepest_that_counts_eV": 0.11, "height_A": 0.87, "from_the_axis_A": 3.75, "nearest_neighbours_A": {"Se": [2.25, 2.25, 2.29], "W": [2.31, 2.31, 2.34]}}, "path": {"about": "From above to below, in r²SCAN+rVV10, without the finer mesh. Energies count from the landing from above, and the images' include the smearing's entropy.", "steps": [{"minimum_eV": 0.0, "height_A": 2.37, "nearest_neighbours_A": {"O": [2.02], "Se": [2.23, 2.23], "W": [2.4]}}, {"hop": "not climbed, as it looked far lower than the highest"}, {"minimum_eV": 0.28, "height_A": 1.28, "nearest_neighbours_A": {"O": [1.8], "W": [2.24, 2.45, 2.75], "Se": [2.27, 2.4]}}, {"hop": "climbed", "top_eV": 1.98, "images_height_A": [1.28, 1.16, 1.65, 0.84, -0.0, -1.11], "images_eV": [0.28, 0.36, 0.27, 0.48, 1.98, 0.01], "images_cell_moment_muB": [0, 0, 0, 0, 0, 0], "its_dips_relaxed": [{"minimum_eV": 0.19, "height_A": 1.93, "nearest_neighbours_A": {"O": [1.91], "Se": [2.19, 2.19], "W": [2.61, 2.61, 2.93]}}]}, {"minimum_eV": 0.01, "height_A": -1.11, "nearest_neighbours_A": {"Se": [2.22, 2.22, 2.28], "W": [2.33, 2.33, 2.34]}}, {"hop": "not climbed, as it looked far lower than the highest"}, {"minimum_eV": -0.37, "height_A": -2.58, "nearest_neighbours_A": {"Se": [2.21, 2.21, 2.21], "W": [2.56]}}], "crosses_this_far_from_the_axis_A": 1.9, "higher_paths_tops_eV": [2.08, 2.61]}, "structures": {"about": "Cartesian positions in Å, from r²SCAN+rVV10, of the guest and of 24 of the sheet's atoms about its way.", "cell": [[14.846, 8.572, 0.0], [-14.846, 8.572, 0.0], [0.0, 0.0, 17.0]], "empty": ["W 3.28 -1.89 -0.03", "W 1.55 0.89 -0.09", "Se 3.20 0.01 1.63", "Se 3.30 0.01 -1.69", "W -1.55 0.89 -0.09", "O 0.00 0.00 0.94", "Se 0.00 0.00 -1.90", "W -3.29 3.79 0.00", "Se -1.61 2.77 1.63", "Se -1.66 2.85 -1.69", "W 0.00 3.79 -0.03", "Se 1.61 2.77 1.63", "Se 1.66 2.85 -1.69", "Se 0.00 5.67 1.67", "Se 0.00 5.72 -1.66", "W 3.29 3.79 0.00", "W -3.28 -1.89 -0.03", "Se -1.59 -2.78 1.63", "Se -1.64 -2.86 -1.69", "W 0.00 -1.79 -0.09", "Se 1.59 -2.78 1.63", "Se 1.64 -2.86 -1.69", "Se -3.20 0.01 1.63", "Se -3.30 0.01 -1.69"], "landing_from_above": ["Ni 1.29 0.75 2.29", "W 3.28 -1.90 -0.02", "W 1.55 0.90 -0.09", "Se 3.30 -0.05 1.72", "Se 3.30 0.02 -1.67", "W -1.58 0.90 -0.09", "O -0.04 -0.02 1.00", "Se 0.00 0.00 -1.87", "W -3.29 3.79 0.00", "Se -1.61 2.77 1.63", "Se -1.66 2.85 -1.69", "W -0.01 3.79 -0.02", "Se 1.60 2.88 1.72", "Se 1.66 2.85 -1.67", "Se -0.01 5.69 1.67", "Se 0.00 5.72 -1.66", "W 3.30 3.79 0.02", "W -3.28 -1.90 -0.04", "Se -1.61 -2.79 1.63", "Se -1.64 -2.87 -1.70", "W -0.01 -1.81 -0.09", "Se 1.59 -2.78 1.63", "Se 1.64 -2.86 -1.69", "Se -3.22 0.00 1.63", "Se -3.30 0.01 -1.70"], "landing_from_below": ["Ni 1.70 0.98 -2.72", "W 3.28 -1.92 -0.04", "W 1.54 0.89 -0.16", "Se 3.18 0.02 1.57", "Se 3.40 -0.05 -1.77", "W -1.55 0.90 -0.11", "O 0.02 0.01 0.89", "Se -0.11 -0.06 -1.99", "W -3.29 3.79 0.01", "Se -1.60 2.76 1.62", "Se -1.68 2.85 -1.71", "W -0.02 3.79 -0.04", "Se 1.60 2.75 1.57", "Se 1.66 2.97 -1.77", "Se 0.00 5.67 1.67", "Se -0.01 5.74 -1.66", "W 3.31 3.79 -0.01", "W -3.28 -1.89 -0.02", "Se -1.59 -2.77 1.63", "Se -1.65 -2.88 -1.69", "W 0.00 -1.80 -0.11", "Se 1.59 -2.77 1.62", "Se 1.63 -2.88 -1.71", "Se -3.19 0.01 1.63", "Se -3.32 0.01 -1.69"], "top_of_the_path": ["Ni 0.00 1.92 -0.07", "W 3.35 -1.91 -0.03", "W 1.87 0.70 -0.09", "Se 3.35 -0.08 1.72", "Se 3.45 -0.08 -1.79", "W -1.87 0.70 -0.09", "O 0.00 -0.10 0.94", "Se 0.00 -0.02 -1.85", "W -3.34 3.82 0.01", "Se -1.64 2.79 1.58", "Se -1.69 2.86 -1.65", "W 0.00 4.15 -0.02", "Se 1.64 2.79 1.58", "Se 1.69 2.86 -1.65", "Se 0.00 5.86 1.76", "Se 0.00 5.90 -1.75", "W 3.34 3.82 0.01", "W -3.35 -1.91 -0.03", "Se -1.61 -2.78 1.63", "Se -1.65 -2.86 -1.69", "W 0.00 -1.81 -0.08", "Se 1.61 -2.78 1.63", "Se 1.65 -2.86 -1.69", "Se -3.35 -0.08 1.72", "Se -3.45 -0.08 -1.79"]}, "run_times": ["relaxation with r²SCAN+rVV10 in our DFT code (3 atoms): 8 s on 8 vCPUs (AMD EPYC).", "starting structures, relaxed by the learned potential PET-MAD-S 1.6 (81 atoms): 41 s on 4 vCPUs (AMD EPYC).", "r²SCAN+rVV10 relaxations in our DFT code, with searches for lower electronic states, 19 runs (81 to 82 atoms): 166 to 897 s each on 16 vCPUs (AMD EPYC, Intel Xeon).", "a search for resting places and paths, by the learned potential PET-MAD-S 1.6 (82 atoms): 1,681 s on 8 vCPUs (AMD EPYC).", "r²SCAN+rVV10 climbing elastic band in our DFT code, with a search for lower electronic states at its top, 6 runs (82 atoms): 691 to 3,641 s each on 16 vCPUs (AMD EPYC).", "single points in our DFT code, with searches for lower electronic states, by r²SCAN+rVV10, rev-vdW-DF2, RPBE, 5 runs (1 to 82 atoms): 159 to 1,806 s each on 16 vCPUs (AMD EPYC).", "HSE06+rVV10 single point in our DFT code, started from r²SCAN+rVV10's, with searches for lower electronic states, 5 runs (1 to 82 atoms): 26 to 63 s each on one H200.", "single points in our DFT code, with searches for lower electronic states, by r²SCAN+rVV10 (81 atoms): 813 s on 16 vCPUs (AMD EPYC).", "r²SCAN+rVV10 relaxation of the solid metal in our DFT code (1 atoms): 16 s on 8 vCPUs (AMD EPYC)."]}